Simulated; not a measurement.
{"formula": "Zr3AlB4", "space_group": "Pmmm", "property": "relaxed structure and formation energy", "method": {"name": "r²SCAN", "program": "dft", "known_error": "On alloys and other crystals with few anions or none in our tests, it missed measured formation enthalpies by 0.05 eV per atom and volumes by 1.5% on average. Its competing phases and elements may have used any of our builds. Put on one zero, their energies agreed within 0.13 meV per atom in nine of ten, but about one magnetic run in fifty ended in another state."}, "notes": ["A learned potential took the relaxation's first steps, and DFT finished it. No distortion of lower symmetry was looked for, except any that an order of spins or orbitals brings, so the crystal may be unstable against one.", "The hull is built from a list of measured and predicted phases of these elements, in the same method. Most of those were relaxed by a learned potential and then loosely by DFT, which in a few left the potential's cell as it was.", "In our tests the cohesive energies of 22 transition metals missed by 0.4 eV per atom on average, and a compound carries its elements' errors in proportion.", "The states at the Fermi level are averaged over about 0.1 eV.", "A label such as Zr1 counts that element's sites, in the structure's order.", "The formation energy is relative to ω-Zr (lower in r²SCAN than its usual form), fcc Al and α-rhombohedral B.", "Our list of phases has no other structure of this formula, so none was compared."], "values": {"formation_energy_eV_per_atom": -0.86, "energy_above_hull_meV_per_atom": 73, "cohesive_energy_eV_per_atom": 6.54, "band_gap_eV": 0.0, "states_at_fermi_level_per_eV_per_atom": 0.26, "unenhanced_sommerfeld_coefficient_mJ_per_K2_per_mol_of_atoms": 0.61, "density_g_per_cm3": 5.77, "volume_Å3_per_atom": 12.38, "magnetic_order": "none", "dimensions_of_bonding": 3, "is_polar": false, "nearest_neighbours_Å": {"B–B": 1.82, "Zr–B": 2.5, "Al–B": 2.51}, "neighbours": {"Zr1": "12 B (4 at 2.56 and 8 at 2.58 Å) and 8 Zr (4 at 3.12, 2 at 3.18 and 2 at 3.59 Å)", "Zr2": "6 B (2 at 2.50 and 4 at 2.54 Å), 4 Al at 2.91 Å and 7 Zr at 3.12 to 3.59 Å", "Al": "2 B at 2.51 Å (180° apart), 8 Zr at 2.91 Å and 2 Al at 3.18 Å", "B1": "2 B at 1.82 Å (122° apart), 1 Al at 2.51 Å and 6 Zr (4 at 2.54 and 2 at 2.56 Å)", "B2": "3 B (2 at 1.82 and 1 at 1.89 Å) and 6 Zr (2 at 2.50 and 4 at 2.58 Å)"}, "lowest_mixture_of_other_formulas": [{"formula": "ZrB2", "space_group": "P6/mmm", "share_of_atoms": 0.75, "formation_energy_eV_per_atom": -1.063, "structure_is_from": "the Materials Project"}, {"formula": "Zr6Al7", "space_group": "R-3m", "share_of_atoms": 0.163, "formation_energy_eV_per_atom": -0.558, "structure_is_by_analogy": true}, {"formula": "Zr4Al3", "space_group": "P6/mmm", "share_of_atoms": 0.087, "formation_energy_eV_per_atom": -0.512, "structure_is_from": "the Materials Project"}], "energy_above_that_mixture_meV_per_atom": 73}, "structure": {"cell": {"a": 3.18, "b": 3.585, "c": 8.684}, "sites": [["Zr", "1a", 0, 0, 0], ["Zr", "2s", 0.5, 0, 0.3096], ["Al", "1g", 0, 0.5, 0.5], ["B", "2r", 0, 0.5, 0.2112], ["B", "2t", 0.5, 0.5, 0.1087]], "relaxed_in": "r²SCAN", "before_relaxation": {"source": "a calculated one from the Open Quantum Materials Database", "space_group": "Pmmm", "cell": {"a": 3.187, "b": 3.585, "c": 8.692}, "sites": [["Zr", "1a", 0, 0, 0], ["Zr", "2s", 0.5, 0, 0.3104], ["Al", "1g", 0, 0.5, 0.5], ["B", "2r", 0, 0.5, 0.2112], ["B", "2t", 0.5, 0.5, 0.1088]]}}, "notes_on_the_results": {"notes": ["No lower state came from starting with parallel spins."]}, "run_times": {"relaxation_and_ground_state": ["The learned potential PET-MAD, first guess at the structure, which DFT may not use (8 atoms): 10 s on 4 vCPUs (AMD EPYC).", "r²SCAN single point, 5 runs (8 atoms): from 6 s (336 k-points, light settings) to 12 s (880 k-points) on 4 vCPUs, summing to 48 s.", "r²SCAN relaxation (8 atoms, 378 k-points, 6 steps): 8 s on 16 vCPUs (AMD EPYC).", "r²SCAN single point with band energies (8 atoms, 432 k-points, bands at 380 k-points): 6 s on 16 vCPUs (AMD EPYC).", "Together these used 7.6 vCPU-minutes."]}}